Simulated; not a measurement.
{"formula": "Co6RhIr", "space_group": "P-6m2", "property": "magnetocrystalline anisotropy and orbital moments", "method": {"name": "r²SCAN with spin–orbit coupling, in the projected form, by second variation, summed by tetrahedra, without the spins' canting", "program": "dft", "known_error": "On 20 ferromagnetic metals in our tests, given their measured structures and orders, it had the measured easy direction for 16 and the anisotropy constant within a factor of two for 10, but another order can reverse its sign. r²SCAN has no unique form for spins that can tilt. On 60 random magnets with small cells, in the DFT code but with smearing, older PAW data and coarser k-meshes, the spin–orbit part in its multicollinear form, which we trust less, differed from the projected form's by a median of 21%, and had the other sign for 6."}, "notes": ["The anisotropy field is 2K/M, the magnetic hardness is √(K/μ₀M²), and the bound on the energy product is for a coercivity as large as that field.", "With so heavy an element, second variation can be a third off a self-consistent result.", "The anisotropy is for 0 K, and includes the dipolar energy. We haven't tested the orbital moments against measurements.", "An element's sites are numbered as they come in the structure.", "The remaining notes are on the crystal's structure and ground state.", "r²SCAN puts the magnetic metals Cr, Fe and Co too low in energy beside many of their compounds, so one that has been made can seem unstable, most of all where that element is among its competing phases.", "The magnetic orders were compared without spin–orbit coupling, which is strong on Rh and Ir, and can change which is lowest.", "r²SCAN can give a metal moments that are too large, or that the real one lacks, and can choose the wrong order."], "values": {"anisotropy_constant_MJ_per_m3": 2.4, "anisotropy_energy_meV_per_magnetic_atom": 0.23, "easy_axis": "c", "direction_is_clear_of_the_k_point_error": true, "anisotropy_field_T": 3.7, "magnetic_hardness_parameter": 1.07, "bound_on_the_energy_product_kJ_per_m3": 521, "spin_magnetisation_T": 1.62, "orbital_moments_μB": {"spins along c": {"Co1": 0.107, "Co2": 0.106, "Rh": 0.063, "Ir": 0.115}, "spins along a": {"Co1": 0.102, "Co2": 0.099, "Rh": 0.063, "Ir": 0.105}}}, "structure": {"cell": {"a": 5.136, "c": 4.103}, "sites": [["Co", "3j", 0.5052, 0.4948, 0], ["Co", "3k", 0.8286, 0.1714, 0.5], ["Rh", "1a", 0, 0, 0], ["Ir", "1d", "1/3", "2/3", 0.5]], "relaxed_in": "r²SCAN", "starting_structure": "a calculated one from the Alexandria database"}, "ground_state": {"method": "r²SCAN", "program": "dft", "energy_above_hull_meV_per_atom": 14, "magnetic_order": "ferromagnetic"}, "notes_on_the_results": {"notes": ["Spin–orbit coupling is added to the collinear state by second variation. In r²SCAN the spin moments within atomic spheres are Co1 2.04, Co2 2.04, Rh 0.91, Ir 0.77 μB. The magnetic atoms are taken to be those of Co1 and Co2.", "The easy axis is c. Spins at right angles to it, along a, cost 0.234 meV per magnetic atom more, so K = 2.40 MJ/m³, to within about 0.09 from the k-points and how they are summed.", "In meV per magnetic atom, the energy along a less that along c is made of +0.225 from spin–orbit coupling in second variation with smearing, +0.006 from removing the smearing and +0.003 from the dipolar fields between the atoms (without a sample's shape). Half the change in each element's spin–orbit energy is Co −0.031, Rh +0.008, Ir +0.252. That splits what two elements cause together equally between them, and would add up to the first part if second order were exact.", "Orbital moments are means over a site's atoms, projected on orthogonalised (Löwdin) atomic orbitals, in second variation, and positive where parallel to the atom's spin.", "The dipolar part is summed over the spin density of the run without spin–orbit coupling. It leaves out each atom's field on itself, taking an atom to be all the points that lie nearest to it.", "In its projected form, r²SCAN sees the spin density only along the direction that is being tested, so a tilt of the spins away from that direction has no exchange field. Symmetry lets the spins cant when they lie along some of these directions. The projected form leaves out the energy of that canting, which can exceed the whole anisotropy, and reverse its sign.", "The finest k-mesh has 15,552 points. The directions' energies are summed on it by tetrahedra, which have no smearing but converge more slowly with the k-mesh. The density, the spin and orbital moments and the elements' shares have a Gaussian smearing of 0.1 eV. The PAW data and the cutoff, of 627 eV, are the defaults of the DFT code."]}, "run_times": {"this_property": ["r²SCAN single point (8 atoms, 576 k-points, spin-polarised): 30 s on 4 vCPUs (Intel Xeon).", "NumPy and SciPy, dipolar sum over the spin density: 4 s on 4 vCPUs (Intel Xeon).", "r²SCAN single point with force-theorem magnetic anisotropy, continued from the converged state, 2 runs (8 atoms, 576 k-points, spin-polarised): 4.3 min (4,608-point k-mesh for the non-self-consistent bands) and 10 min (15,552-point k-mesh for the non-self-consistent bands) on 4 vCPUs (Intel Xeon).", "Together these used 60 vCPU-minutes."]}}